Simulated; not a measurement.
{"formula": "Sr4LaMn5O13", "space_group": "Pm", "property": "infrared spectrum", "method": {"name": "r²SCAN+U (U = 1.7 eV on Mn), from the harmonic vibrations at Γ and the Born charges, with those charges from Berry phases, and with the electronic permittivity in HSE06", "program": "dft", "known_error": "In our tests of r²SCAN on 200 measured infrared and Raman lines of 41 crystals, half of the frequencies were within 1.6% and nine in ten within 7%, soft ones worst, but no intensity was compared with a measurement; none of those tests was on a magnet."}, "notes": ["In our tests HSE06's electronic permittivity was 5% below the measured one in MnO, and 7 to 25% below PBEsol+U's in four oxides.", "By symmetry, the optical modes are 44A′ + 22A″, seen in both Raman and infrared spectra.", "Only a few kinds of bond are examined in naming a mode's motion, so it may also stretch others.", "The lines are at their harmonic, transverse frequencies. Stability away from Γ wasn't calculated. Intensities are areas, averaged over directions and for a mole of the formula as it's written. A relative one has the largest as 100. Brackets give the direction of the field that is absorbed. Only the main shares of the kinetic energy are given.", "The remaining notes are on the crystal's structure and ground state.", "In our tests on oxides, the gap in r²SCAN with a U missed measured ones by 0.5 eV on average, and was about as often too wide as too narrow.", "r²SCAN+U can choose the wrong magnetic order, or give one to a crystal that really has none."], "structure": {"cell": {"a": 8.758, "b": 3.819, "c": 8.625, "beta": 88.79}, "sites": [["Sr", "1a", 0, 0, 0], ["Sr", "1a", 0.1576, 0, 0.6026], ["Sr", "1a", 0.3724, 0, 0.2242], ["Sr", "1a", 0.7592, 0, 0.4372], ["La", "1a", 0.5974, 0, 0.8372], ["Mn", "1b", 0.0682, 0.5, 0.3152], ["Mn", "1b", 0.2863, 0.5, 0.9112], ["Mn", "1b", 0.4648, 0.5, 0.5287], ["Mn", "1b", 0.6865, 0.5, 0.127], ["Mn", "1b", 0.881, 0.5, 0.7186], ["O", "1a", 0.0406, 0, 0.3022], ["O", "1a", 0.3072, 0, 0.8876], ["O", "1a", 0.4556, 0, 0.5564], ["O", "1a", 0.7086, 0, 0.1301], ["O", "1a", 0.8713, 0, 0.72], ["O", "1b", 0.1065, 0.5, 0.7978], ["O", "1b", 0.1674, 0.5, 0.1197], ["O", "1b", 0.275, 0.5, 0.4268], ["O", "1b", 0.4855, 0.5, 1.0034], ["O", "1b", 0.5919, 0.5, 0.3225], ["O", "1b", 0.6395, 0.5, 0.6559], ["O", "1b", 0.8004, 0.5, 0.9311], ["O", "1b", 0.9469, 0.5, 0.5057]], "relaxed_in": "r²SCAN+U (U = 1.7 eV on Mn)", "starting_structure": "a calculated one from the Materials Project"}, "values": {"infrared_active_lines": 66, "strongest_line_cm-1": 590, "its_intensity_km_per_mol": 2539, "total_intensity_km_per_mol": 22355, "highest_polar_longitudinal_frequency_cm-1": 768, "lines": [{"frequency_cm-1": 84, "symmetry": "A″ (∥ b)", "relative_intensity": 2, "raman_active": true, "kinetic_energy": "Sr 93%"}, {"frequency_cm-1": 85, "symmetry": "A′ (⊥ b)", "relative_intensity": 0, "raman_active": true, "kinetic_energy": "Sr 53%, La 29%"}, {"frequency_cm-1": 90, "symmetry": "A′ (⊥ b)", "relative_intensity": 5, "raman_active": true, "kinetic_energy": "Sr 84%"}, {"frequency_cm-1": 98, "symmetry": "A′ (⊥ b)", "relative_intensity": 7, "raman_active": true, "kinetic_energy": "Sr 82%"}, {"frequency_cm-1": 111, "symmetry": "A′ (⊥ b)", "relative_intensity": 0, "raman_active": true, "kinetic_energy": "Sr 44%, O 24%, La 23%"}, {"frequency_cm-1": 111, "symmetry": "A″ (∥ b)", "relative_intensity": 0, "raman_active": true, "kinetic_energy": "La 59%, Sr 31%"}, {"frequency_cm-1": 118, "symmetry": "A″ (∥ b)", "relative_intensity": 0, "raman_active": true, "kinetic_energy": "Sr 87%"}, {"frequency_cm-1": 122, "symmetry": "A″ (∥ b)", "relative_intensity": 0, "raman_active": true, "kinetic_energy": "Sr 87%"}, {"frequency_cm-1": 126, "symmetry": "A′ (⊥ b)", "relative_intensity": 12, "raman_active": true, "kinetic_energy": "Sr 54%, O 27%"}, {"frequency_cm-1": 135, "symmetry": "A′ (⊥ b)", "relative_intensity": 12, "raman_active": true, "kinetic_energy": "Sr 52%, La 18%, O 17%"}, {"frequency_cm-1": 141, "symmetry": "A′ (⊥ b)", "relative_intensity": 1, "raman_active": true, "kinetic_energy": "Sr 73%"}, {"frequency_cm-1": 146, "symmetry": "A′ (⊥ b)", "relative_intensity": 0, "raman_active": true, "kinetic_energy": "Mn 49%, O 35%"}, {"frequency_cm-1": 150, "symmetry": "A′ (⊥ b)", "relative_intensity": 13, "raman_active": true, "kinetic_energy": "Sr 35%, O 32%, Mn 26%"}, {"frequency_cm-1": 153, "symmetry": "A′ (⊥ b)", "relative_intensity": 4, "raman_active": true, "kinetic_energy": "Sr 41%, Mn 25%, O 24%"}, {"frequency_cm-1": 164, "symmetry": "A′ (⊥ b)", "relative_intensity": 1, "raman_active": true, "kinetic_energy": "Sr 75%"}, {"frequency_cm-1": 168, "symmetry": "A″ (∥ b)", "relative_intensity": 0, "raman_active": true, "kinetic_energy": "Mn 61%, O 32%"}, {"frequency_cm-1": 171, "symmetry": "A″ (∥ b)", "relative_intensity": 0, "raman_active": true, "kinetic_energy": "Mn 57%, O 30%"}, {"frequency_cm-1": 177, "symmetry": "A″ (∥ b)", "relative_intensity": 22, "raman_active": true, "kinetic_energy": "Sr 38%, Mn 33%, O 19%"}, {"frequency_cm-1": 182, "symmetry": "A″ (∥ b)", "relative_intensity": 0, "raman_active": true, "kinetic_energy": "Mn 61%, O 29%"}, {"frequency_cm-1": 183, "symmetry": "A′ (⊥ b)", "relative_intensity": 0, "raman_active": true, "kinetic_energy": "O 43%, Mn 40%"}, {"frequency_cm-1": 186, "symmetry": "A′ (⊥ b)", "relative_intensity": 8, "raman_active": true, "kinetic_energy": "O 59%, Mn 18%, Sr 17%"}, {"frequency_cm-1": 189, "symmetry": "A′ (⊥ b)", "relative_intensity": 11, "raman_active": true, "kinetic_energy": "O 54%, Mn 19%"}, {"frequency_cm-1": 194, "symmetry": "A′ (⊥ b)", "relative_intensity": 2, "raman_active": true, "kinetic_energy": "O 65%, Sr 23%"}, {"frequency_cm-1": 210, "symmetry": "A′ (⊥ b)", "relative_intensity": 0, "raman_active": true, "kinetic_energy": "Mn 54%, O 44%"}, {"frequency_cm-1": 215, "symmetry": "A″ (∥ b)", "relative_intensity": 1, "raman_active": true, "kinetic_energy": "Mn 70%, O 27%"}, {"frequency_cm-1": 220, "symmetry": "A′ (⊥ b)", "relative_intensity": 0, "raman_active": true, "kinetic_energy": "O 78%"}, {"frequency_cm-1": 228, "symmetry": "A′ (⊥ b)", "relative_intensity": 2, "raman_active": true, "kinetic_energy": "O 61%, Mn 30%"}, {"frequency_cm-1": 233, "symmetry": "A′ (⊥ b)", "relative_intensity": 2, "raman_active": true, "kinetic_energy": "O 67%, Mn 21%"}, {"frequency_cm-1": 240, "symmetry": "A′ (⊥ b)", "relative_intensity": 3, "raman_active": true, "kinetic_energy": "O 46%, Mn 44%"}, {"frequency_cm-1": 248, "symmetry": "A′ (⊥ b)", "relative_intensity": 2, "raman_active": true, "kinetic_energy": "Mn 59%, O 35%"}, {"frequency_cm-1": 275, "symmetry": "A′ (⊥ b)", "relative_intensity": 3, "raman_active": true, "kinetic_energy": "Mn 59%, O 39%"}, {"frequency_cm-1": 284, "symmetry": "A′ (⊥ b)", "relative_intensity": 3, "raman_active": true, "kinetic_energy": "O 78%, Mn 19%"}, {"frequency_cm-1": 294, "symmetry": "A′ (⊥ b)", "relative_intensity": 4, "raman_active": true, "kinetic_energy": "O 83%"}, {"frequency_cm-1": 298, "symmetry": "A′ (⊥ b)", "relative_intensity": 10, "raman_active": true, "kinetic_energy": "O 71%, Mn 27%"}, {"frequency_cm-1": 309, "symmetry": "A′ (⊥ b)", "relative_intensity": 18, "raman_active": true, "kinetic_energy": "O 66%, Mn 32%"}, {"frequency_cm-1": 314, "symmetry": "A′ (⊥ b)", "relative_intensity": 54, "raman_active": true, "kinetic_energy": "O 69%, Mn 30%"}, {"frequency_cm-1": 316, "symmetry": "A″ (∥ b)", "relative_intensity": 0, "raman_active": true, "kinetic_energy": "O 95%"}, {"frequency_cm-1": 318, "symmetry": "A″ (∥ b)", "relative_intensity": 2, "raman_active": true, "kinetic_energy": "O 96%"}, {"frequency_cm-1": 320, "symmetry": "A″ (∥ b)", "relative_intensity": 0, "raman_active": true, "kinetic_energy": "O 95%"}, {"frequency_cm-1": 335, "symmetry": "A′ (⊥ b)", "relative_intensity": 41, "raman_active": true, "kinetic_energy": "O 74%, Mn 25%"}, {"frequency_cm-1": 337, "symmetry": "A″ (∥ b)", "relative_intensity": 8, "raman_active": true, "kinetic_energy": "O 82%, Mn 18%"}, {"frequency_cm-1": 344, "symmetry": "A″ (∥ b)", "relative_intensity": 27, "raman_active": true, "kinetic_energy": "O 77%, Mn 22%"}, {"frequency_cm-1": 350, "symmetry": "A″ (∥ b)", "relative_intensity": 0, "raman_active": true, "kinetic_energy": "O 80%, Mn 20%"}, {"frequency_cm-1": 352, "symmetry": "A′ (⊥ b)", "relative_intensity": 50, "raman_active": true, "kinetic_energy": "O 64%, Mn 32%"}, {"frequency_cm-1": 358, "symmetry": "A′ (⊥ b)", "relative_intensity": 0, "raman_active": true, "kinetic_energy": "O 82%, Mn 17%"}, {"frequency_cm-1": 363, "symmetry": "A″ (∥ b)", "relative_intensity": 79, "raman_active": true, "kinetic_energy": "O 75%, Mn 24%"}, {"frequency_cm-1": 371, "symmetry": "A′ (⊥ b)", "relative_intensity": 4, "raman_active": true, "kinetic_energy": "O 73%, Mn 25%"}, {"frequency_cm-1": 371, "symmetry": "A′ (⊥ b)", "relative_intensity": 16, "raman_active": true, "kinetic_energy": "O 69%, Mn 29%"}, {"frequency_cm-1": 378, "symmetry": "A″ (∥ b)", "relative_intensity": 17, "raman_active": true, "kinetic_energy": "O 81%, Mn 19%"}, {"frequency_cm-1": 425, "symmetry": "A′ (⊥ b)", "relative_intensity": 1, "raman_active": true, "kinetic_energy": "O 78%, Mn 21%"}, {"frequency_cm-1": 427, "symmetry": "A′ (⊥ b)", "relative_intensity": 5, "raman_active": true, "kinetic_energy": "O 80%, Mn 19%"}, {"frequency_cm-1": 434, "symmetry": "A′ (⊥ b)", "relative_intensity": 4, "raman_active": true, "kinetic_energy": "O 77%, Mn 22%"}, {"frequency_cm-1": 447, "symmetry": "A′ (⊥ b)", "relative_intensity": 4, "raman_active": true, "kinetic_energy": "O 71%, Mn 29%"}, {"frequency_cm-1": 531, "symmetry": "A′ (⊥ b)", "relative_intensity": 26, "raman_active": true, "kinetic_energy": "O 89%", "motion": "stretches Mn–O"}, {"frequency_cm-1": 542, "symmetry": "A″ (∥ b)", "relative_intensity": 25, "raman_active": true, "kinetic_energy": "O 89%", "motion": "stretches Mn–O"}, {"frequency_cm-1": 544, "symmetry": "A′ (⊥ b)", "relative_intensity": 10, "raman_active": true, "kinetic_energy": "O 95%", "motion": "stretches Mn–O"}, {"frequency_cm-1": 562, "symmetry": "A′ (⊥ b)", "relative_intensity": 51, "raman_active": true, "kinetic_energy": "O 91%", "motion": "stretches Mn–O"}, {"frequency_cm-1": 562, "symmetry": "A″ (∥ b)", "relative_intensity": 0, "raman_active": true, "kinetic_energy": "O 88%", "motion": "stretches Mn–O"}, {"frequency_cm-1": 566, "symmetry": "A″ (∥ b)", "relative_intensity": 37, "raman_active": true, "kinetic_energy": "O 88%", "motion": "stretches Mn–O"}, {"frequency_cm-1": 572, "symmetry": "A″ (∥ b)", "relative_intensity": 40, "raman_active": true, "kinetic_energy": "O 88%", "motion": "stretches Mn–O"}, {"frequency_cm-1": 583, "symmetry": "A′ (⊥ b)", "relative_intensity": 39, "raman_active": true, "kinetic_energy": "O 86%", "motion": "stretches Mn–O"}, {"frequency_cm-1": 590, "symmetry": "A″ (∥ b)", "relative_intensity": 100, "raman_active": true, "kinetic_energy": "O 90%", "motion": "stretches Mn–O"}, {"frequency_cm-1": 610, "symmetry": "A′ (⊥ b)", "relative_intensity": 53, "raman_active": true, "kinetic_energy": "O 91%", "motion": "stretches Mn–O"}, {"frequency_cm-1": 629, "symmetry": "A′ (⊥ b)", "relative_intensity": 5, "raman_active": true, "kinetic_energy": "O 90%", "motion": "stretches Mn–O"}, {"frequency_cm-1": 636, "symmetry": "A′ (⊥ b)", "relative_intensity": 31, "raman_active": true, "kinetic_energy": "O 88%", "motion": "stretches Mn–O"}, {"frequency_cm-1": 668, "symmetry": "A′ (⊥ b)", "relative_intensity": 2, "raman_active": true, "kinetic_energy": "O 91%", "motion": "stretches Mn–O"}]}, "ground_state": {"method": "r²SCAN+U", "program": "dft", "energy_above_hull_meV_per_atom": 2, "magnetic_order": "antiferromagnetic"}, "notes_on_the_results": {"notes": ["The Born charges, as means over directions and each element's atoms, are 2.54 for Sr, 4.25 for La, 3.54 for Mn and −2.47 for O. A line's dipole needn't follow from the mean Born charges, since their principal values run from 1.74 to 4.86 for Mn and from −5.07 to −1.22 for O."]}, "run_times": {"this_property": ["r²SCAN+U finite-difference Γ-point phonons with their ground state (46 atoms, 45 k-points, spin-polarised): 90 min on 16 vCPUs (Intel Xeon).", "r²SCAN+U single point with Berry-phase polarisation, 93 runs (46 atoms, 5×5×5 k-mesh, spin-polarised): 2.3 to 8.9 min each on 16 vCPUs, summing to 7.7 h.", "HSE06 single point (46 atoms, 18 k-points, spin-polarised): 31 min on 16 vCPUs (Intel Xeon).", "HSE06 DFPT permittivity and Born charges with their ground state (46 atoms, 18 k-points, further k-points of its own for the field's response, spin-polarised): 66 min on 32 vCPUs (Intel Xeon).", "Together these used 190 vCPU-hours."]}}